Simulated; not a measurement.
{"formula": "C12H17ClN3O6", "space_group": "Fdd2", "property": "refractive index and optical absorption", "method": {"name": "r²SCAN+rVV10 by independent particles, moved to HSE06's gap, without excitons, local fields, phonons or spin–orbit coupling", "program": "dft", "known_error": "We have no test on magnets, and in our tests on 54 other crystals with direct gaps over 1.2 eV, it missed the refractive index measured below the gap by 3% on average."}, "notes": ["In a magnet one shift for all transitions is crude, and those within an ion's own shell, which colour many such crystals, are missing. Local fields, which are strong in a molecule or a molecular ion, would lower the index most along its bonds, and can halve the birefringence, though they hardly changed a carbonate's.", "The onsets rest on HSE06's gap, which is too narrow in such crystals, and leave out excitons, which lower a real edge and so take back much of that error, or reverse it. In our two tests, that gap lay 0.3 and 0.4 eV above the measured edge of absorption.", "Coordinates of k are in the reciprocal axes of the conventional cell.", "The remaining notes are on the crystal's structure and ground state.", "r²SCAN+rVV10 can choose the wrong magnetic order, or give one to a crystal that really has none."], "caution": "Some of these results are doubtful; see the notes after them.", "values": {"refractive_index_at_long_wavelengths": 1.73, "electronic_permittivity": 2.99, "refractive_index_at_589_nm": 2.02, "refractive_index_at_589_nm_by_polarisation": {"along a": 1.91, "along b": 2.29, "along c": 1.84}, "birefringence_at_long_wavelengths": 0.14, "birefringence_at_589_nm": 0.446, "abbe_number": null, "onset_of_direct_absorption_at_1_per_μm_eV": 2.14, "onset_above_band_gap_eV": 0.02, "onset_of_direct_absorption_at_10_per_μm_eV": 2.18, "direct_absorption_at_589_nm_per_μm": 0, "efficiency_of_an_ideal_solar_cell_0.5_μm_thick_by_direct_absorption_percent": 8.2}, "structure": {"cell": {"a": 11.37, "b": 17.118, "c": 14.679}, "sites": [["C", "8a", 0, 0, 0], ["C", "8a", 0, 0, 0.0984], ["C", "16b", 0.0311, 0.4006, 0.2855], ["C", "16b", 0.0503, 0.4696, 0.348], ["C", "16b", 0.0709, 0.45, 0.7406], ["C", "16b", 0.0746, 0.4497, 0.6471], ["C", "16b", 0.0786, 0.2557, 0.0825], ["H", "8a", 0, 0, 0.3538], ["H", "16b", 0.0186, 0.4223, 0.2163], ["H", "16b", 0.0116, 0.2117, 0.0968], ["H", "16b", 0.0446, 0.1345, 0.8047], ["H", "16b", 0.0637, 0.3066, 0.1257], ["H", "16b", 0.0707, 0.2732, 0.0113], ["H", "16b", 0.109, 0.3638, 0.2868], ["H", "16b", 0.1226, 0.4109, 0.7824], ["H", "16b", 0.1335, 0.4102, 0.6126], ["O", "16b", 0.0264, 0.4334, 0.9653], ["O", "16b", 0.0901, 0.3792, 0.4714], ["O", "16b", 0.1006, 0.0181, 0.5803], ["N", "8a", 0, 0, 0.2842], ["N", "16b", 0.0475, 0.4438, 0.4461], ["Cl", "8a", 0, 0, 0.5241]], "relaxed_in": "r²SCAN+rVV10", "starting_structure": "a measured one from the Crystallography Open Database"}, "ground_state": {"method": "r²SCAN+rVV10", "program": "dft", "energy_above_hull_meV_per_atom": 508, "magnetic_order": "antiferromagnetic", "kind_of_order_is_decided_in_this_method": false}, "notes_on_the_results": {"notes": ["Every transition is moved up by 0.98 eV, which makes the least direct gap 2.14 eV, as in HSE06. That is also its band gap, to within 0.02 eV.", "The transition across r²SCAN+rVV10's least direct gap, at the zone-boundary point k = (0, 0, 1), is weak: its Kane energy 2|p|²/m is 0.09 eV, as a mean over polarisations (0.12 along a, 0.14 along b and 0.00 along c). The first transition at that point whose mean Kane energy is 1 eV or more lies 1.85 eV higher. But absorption is strong just above that gap, so the transition across the least direct gap doesn't describe the edge.", "Some polarisation reaches 1 per μm at 2.14 eV, but from 2.59 to 3.60 eV none does, and only at 3.79 eV do they all. By axis, it is first reached at 2.14 eV along a, 2.14 eV along b and 3.79 eV along c. In between, the strongest absorption falls back to 0.00 per μm, at 2.78 eV.", "Up to 9 eV, the mean ε₂, smoothed by 0.1 eV, has 5 peaks, of which the lowest in energy and the most prominent are 3.9 at 4.0 eV, 1.7 at 5.1 eV, 2.5 at 6.6 eV and 0.92 at 7.9 eV.", "The mean index doesn't rise from 656 nm to 486, where it is 1.83 and 1.68, so it has no Abbe number.", "Sunlight (AM1.5G) offers 12.0 mA/cm² above the band gap of 2.13 eV, of which a film 500 nm thick on a mirror, with no reflection at its front, absorbs 4.9. With only the radiative loss of a perfect absorber with that gap, a film's efficiency would be 8.2%.", "A weaker band lies below the main absorption, and the onset at 1 per μm may be either's.", "The remaining notes are on the crystal's structure and ground state.", "Its volume ends 8% smaller than in the measured structure from which it began. The calculation leaves out thermal and zero-point expansion.", "The magnetic order is undecided, since the lowest states are too close to rank with confidence.", "Where a spin is spread over several atoms, as here, the gap in r²SCAN+rVV10 was typically about half of HSE06's in our tests."]}, "run_times": {"this_property": ["HSE06 single point with band energies (78 atoms, 16 k-points, bands at 2 k-points, spin-polarised): 3.3 min on 32 vCPUs (Intel Xeon).", "r²SCAN+rVV10 single point with independent-particle optics (78 atoms, 4×4×4 k-mesh, 302 bands, k·p interpolation between the k-points, spin-polarised): 6.4 min on 16 vCPUs (Intel Xeon).", "r²SCAN+rVV10 single point with independent-particle optics (78 atoms, 4×4×4 k-mesh, 1 k-point for the optics, 92 empty bands, spin-polarised): 4.8 min on 16 vCPUs (Intel Xeon).", "Together these used 4.8 vCPU-hours."]}}